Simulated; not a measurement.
{"formula": "Hf3NiIr2Al3", "space_group": "P-62m", "property": "Bader charges", "method": {"name": "r²SCAN, with Bader's analysis of the density", "program": "our DFT code", "known_error": "In our tests on over 100 crystals, our DFT code's and VASP's mean charges of an element differed by 0.01 e in the median, and by about 0.3 e at most, in perchlorates, where our DFT code's match a calculation with all the electrons."}, "notes": ["A Bader charge is not an oxidation state: in a salt it's usually smaller, and in an alloy it also counts how the atoms share the space.", "Our own script averages the atoms' charges, and gives any maximum of the density on a bond between two like atoms of a non-metal or metalloid to those atoms.", "Electrons between the atoms, as in an electride, count as an atom's unless the density has a maximum there.", "The values leave out spin–orbit coupling."], "values": {"mean_charges_e": {"Hf": 1.66, "Ni": -3.01, "Ir": -3.01, "Al": 1.35}, "mean_basin_volumes_Å3": {"Hf": 13.3, "Ni": 24.5, "Ir": 28.0, "Al": 9.2}}, "structure": {"cell": {"a": 7.263, "c": 3.236}, "sites": [["Hf", "3f", 0.3957, 0, 0], ["Ni", "1a", 0, 0, 0], ["Ir", "2d", "1/3", "2/3", 0.5], ["Al", "3g", 0.7462, 0, 0.5]], "relaxed_in": "r²SCAN", "starting_structure": "a calculated one from the Open Quantum Materials Database"}, "ground_state": {"method": "r²SCAN", "program": "our DFT code", "energy_above_hull_meV_per_atom": 0, "magnetic_order": "none"}, "notes_on_the_results": {"notes": ["The remaining notes are on the crystal's structure and ground state.", "Spin–orbit coupling takes the ground state's density of states at the Fermi level from 0.31 to 0.24 per eV per atom."]}, "run_times": {"this_property": ["Our DFT code, r²SCAN single point with Bader charges (9 atoms, 735 k-points): 39 s on 4 vCPUs (AMD EPYC)."]}}